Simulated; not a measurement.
{"formula": "W2MoS6", "space_group": "P-6m2", "property": "Pockels effect", "method": {"name": "r²SCAN perturbation theory for χ⁽²⁾, the Raman tensors and the Born charges, and r²SCAN+rVV10 finite displacements for the vibrations at Γ, in a clamped cell at 0 K and at low optical frequency", "program": "The DFT code, with our own scripts for combining those by Veithen, Gonze and Ghosez's formula", "known_error": "In our tests on three crystals whose gaps in r²SCAN are under 1.5 eV, CdSe's r was 0.9 times the measured one, GaAs's 1.4 times, and CuCl's had the wrong sign."}, "notes": ["r is in Voigt's notation, with x along a and z along c. Symmetry gives the entries that aren't listed, and all change sign in the inverted crystal.", "Each largest value is over all polarisations of the light and directions of the field. The field's sense, which isn't given, is the one that makes r positive, and its parts' signs follow that.", "A field E changes the refractive index n by −n³rE/2.", "The values leave out spin–orbit coupling."], "caution": "The crystal's structure or ground state is in some doubt; see the notes after the results.", "values": {"largest_r_pm_per_V": 0.28, "largest_n3r_pm_per_V": 13.7, "largest_n3r_over_the_permittivity_along_the_field_pm_per_V": 1.06, "of_the_largest_r": {"light_polarised": "along a", "field": "at θ = 90° from z and φ = 90° from x", "electrons_part_pm_per_V": 0.29, "ions_part_pm_per_V": -0.01, "clamped_permittivity_along_the_field": 13.4, "vibrations_that_give_most": [{"frequency_cm-1": 385, "part_pm_per_V": -0.04, "kinetic_energy": "60% on S and 40% on Mo"}, {"frequency_cm-1": 356, "part_pm_per_V": 0.03, "kinetic_energy": "74% on S and 26% on W"}]}, "of_the_largest_n3r_over_the_permittivity": {"light_polarised": "along a", "field": "at θ = 50° from z and φ = 90° from x", "refractive_index": 3.647, "r_pm_per_V": 0.21, "electrons_part_pm_per_V": 0.22, "ions_part_pm_per_V": -0.01, "clamped_permittivity_along_the_field": 9.79, "vibrations_that_give_most": [{"frequency_cm-1": 385, "part_pm_per_V": -0.03, "kinetic_energy": "60% on S and 40% on Mo"}, {"frequency_cm-1": 356, "part_pm_per_V": 0.03, "kinetic_energy": "74% on S and 26% on W"}]}, "r_pm_per_V": {"r22": 0.28}, "electrons_parts_pm_per_V": {"r22": 0.29}, "ions_parts_pm_per_V": {"r22": -0.01}, "refractive_indices_for_light_polarised": {"across c": 3.647, "along c": 2.21}}, "structure": {"cell": {"a": 3.17, "c": 19.293}, "sites": [["W", "2g", 0, 0, 0.3231], ["Mo", "1c", "1/3", "2/3", 0], ["S", "2g", 0, 0, 0.0807], ["S", "2h", "1/3", "2/3", 0.2421], ["S", "2h", "1/3", "2/3", 0.404]], "relaxed_in": "r²SCAN+rVV10", "starting_structure": "a calculated one from the Alexandria database"}, "ground_state": {"method": "r²SCAN+rVV10", "program": "dft", "energy_above_hull_meV_per_atom": 8, "magnetic_order": "none"}, "notes_on_the_results": {"notes": ["The electrons' response keeps r²SCAN's own gap, which is about 1.3 eV on its k-mesh, though a mesh can miss the band edges. The cell is clamped, as above its acoustic resonances, so the part that a piezoelectric strain adds is left out.", "The product n³r is largest for about the same light and field as r.", "The remaining notes are on the crystal's structure and ground state.", "In a separate calculation of its elastic constants at 0 K, a strain lowered the structure's energy, so it came out mechanically unstable. These values are for it undistorted.", "The crystal's relaxation moved far from the starting structure.", "At its size, the gap in r²SCAN+rVV10 is typically 20 to 40% too narrow, by our tests, and can be under half the real one."]}, "run_times": {"this_property": ["r²SCAN DFPT Raman tensors and χ⁽²⁾ with their ground state (9 atoms, 98 k-points, 288-point k-mesh for the density and further k-points of its own for the field's response): 44 s on 16 vCPUs (AMD EPYC).", "r²SCAN+rVV10 finite-difference Γ-point phonons with their ground state (9 atoms, 162 k-points): 18 s on 16 vCPUs (AMD EPYC).", "r²SCAN DFPT permittivity and Born charges with their ground state (9 atoms, 162 k-points, further k-points of its own for the field's response): 40 s on 16 vCPUs (Intel Xeon).", "Together these used 27 vCPU-minutes."]}}